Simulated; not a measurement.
{"formula": "CrAl6", "space_group": "Cmcm", "property": "orbital make-up of the electronic states", "method": {"name": "r²SCAN, with Löwdin's projections of the states", "program": "our DFT code", "known_error": "In our tests on 61 crystals, our DFT code and VASP agreed within 0.05 eV on a centre and 1 point on a share nine times in ten, but another choice of orbitals often changes a share by 10 to 60% of itself, and typically moves a centre by 0.1 eV, or by 0.3 for an early metal's d and 0.7 for a metal's p."}, "notes": ["Our DFT code projects the states on free atoms' orbitals, made orthogonal by Löwdin's method, and our own script averages over energy, so counts and shares are approximate.", "A shell's centre is the mean energy of the middle 80% of its filled states, over all its element's atoms, and its marks are the means around their 10% and 90% points. Its count includes its share of the bonds, so a formally empty shell has one too.", "Energies are from the Fermi level, and states are counted down to −17 eV. A shell may have gaps between its marks, so its centre is a mean and needn't be a level. Weight in a distant band can pull a mark far out, and the centre too.", "Densities of states are of both spins, and are converged to about 5%, except beside narrow peaks and in dips. Those at the Fermi level are averaged over about 0.1 eV, so beside a steep edge they take in its tail.", "The rest of the states lies in shells that aren't named, such as most elements' outer s, or in no orbital, as between the atoms. Most metals' empty p shells aren't projected on, so their neighbours' counts and shares take in part of that weight.", "The remaining notes are on the crystal's structure and ground state.", "r²SCAN puts the magnetic metals Cr, Fe and Co too low in energy beside many of their compounds, so one that has been made can seem unstable, most of all where that element is among its competing phases.", "r²SCAN can give a metal moments that are too large, or that the real one lacks, and can choose the wrong order."], "caution": "The crystal's structure or ground state is in some doubt; see the notes after the results.", "values": {"filled_shells": {"Cr 3d": {"electrons_per_atom": 5.6, "centre_eV": -1.75, "lower_mark_eV": -4.0, "upper_mark_eV": -0.4}, "Al 3p": {"electrons_per_atom": 2.1, "centre_eV": -4.03, "lower_mark_eV": -8.4, "upper_mark_eV": -0.8}}, "states_at_the_fermi_level_per_eV_per_atom": 0.4, "mean_states_per_eV_per_atom_in_ranges_from_the_fermi_level": {"−1.5 to 0 eV": 0.53, "−0.3 to 0 eV": 0.48, "0 to 0.3 eV": 0.36, "0 to 1.5 eV": 0.36}, "shares_at_the_fermi_level_percent": {"Al 3p": 42, "Cr 3d": 40, "the rest": 18}, "states_at_the_fermi_level_per_eV_per_atom_of_its_element": {"Cr 3d": 1.1, "Al 3p": 0.2}}, "structure": {"cell": {"a": 7.583, "b": 6.488, "c": 8.941}, "sites": [["Cr", "4c", 0, 0.0404, 0.25], ["Al", "8e", 0.1733, 0, 0], ["Al", "8f", 0, 0.363, 0.1012], ["Al", "8g", 0.1852, 0.712, 0.25]], "relaxed_in": "r²SCAN", "starting_structure": "a calculated one, made by putting other elements into a structure from the Materials Project or the Crystallography Open Database and relaxing it with the learned potential PET-OMat"}, "ground_state": {"method": "r²SCAN", "program": "our DFT code", "energy_above_hull_meV_per_atom": 80, "magnetic_order": "antiferromagnetic"}, "notes_on_the_results": {"notes": ["Within 1.5 eV of the Fermi level the density of states, per eV and atom and averaged over about 0.1 eV, is highest (0.66) at −1.35 eV. Within 1.5 eV of the Fermi level it is lowest (0.30) at +0.40 eV.", "The remaining notes are on the crystal's structure and ground state.", "Against the structure on which the magnetic orders were first compared, the lowest one's relaxation strains the crystal by up to 1.2%."]}, "run_times": {"this_property": ["Our DFT code, r²SCAN single point with density of states (28 atoms, 120 k-points, 720-point k-mesh for the density of states, spin-polarised): 98 s on 16 vCPUs (Intel Xeon)."]}}